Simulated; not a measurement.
{"formula": "SrFe2Al10", "space_group": "Cmcm", "property": "electric field gradients and quadrupole couplings", "method": {"name": "r²SCAN", "program": "dft", "known_error": "In our tests on 74 crystals, none a known magnet or with a U, 83 quadrupole couplings lay typically 10% from the measured ones, but small ones can be far off, and in four salts with nearly degenerate d orbitals Fe's Mössbauer splittings were mostly 1.6 to 3 times too large."}, "notes": ["The gradients are for atoms at rest. Vzz is the tensor's principal value of largest size. A coupling is the size of eQVzz/h, for the isotope's tabulated quadrupole moment Q (Stone, IAEA, INDC(NDS)-0833, 2021). A site's number counts its element's sites in the structure's order.", "The gradients are those of the magnetic state, whose order, uneven filling of the orbitals or slight distortion can give a site a gradient or an asymmetry that the structure's symmetry forbids. Where it makes a site's atoms differ, the largest is given. An NQR line leaves out the hyperfine field of that order, which would split it.", "The remaining notes are on the crystal's structure and ground state.", "r²SCAN puts the magnetic metals Cr, Fe and Co too low in energy beside many of their compounds, so one that has been made can seem unstable, most of all where that element is among its competing phases.", "r²SCAN can give a metal moments that are too large, or that the real one lacks, and can choose the wrong order."], "caution": "Some of these results are doubtful; see the notes after them.", "values": {"sites": {"Sr": {"Vzz_1e21_V_per_m2": -0.8, "asymmetry": 0.65, "isotope": "87Sr", "quadrupole_coupling_size_MHz": 5.88, "highest_NQR_line_MHz": 0.946}, "Fe": {"Vzz_1e21_V_per_m2": -2.28, "asymmetry": 0.96}, "Al1": {"Vzz_1e21_V_per_m2": -3.16, "asymmetry": 0.04, "Vzz_axis": "along b (towards a neighbouring Fe)", "isotope": "27Al", "quadrupole_coupling_size_MHz": 11.2, "highest_NQR_line_MHz": 3.36}, "Al2": {"Vzz_1e21_V_per_m2": 2.44, "asymmetry": 0.1, "Vzz_axis": "at 63° to its shortest bond (to Al)", "isotope": "27Al", "quadrupole_coupling_size_MHz": 8.66, "highest_NQR_line_MHz": 2.59}, "Al3": {"Vzz_1e21_V_per_m2": 2.75, "asymmetry": 0.01, "Vzz_axis": "at 44° to its shortest bond (to Al)", "isotope": "27Al", "quadrupole_coupling_size_MHz": 9.75, "highest_NQR_line_MHz": 2.92}, "Al4": {"Vzz_1e21_V_per_m2": -0.51, "asymmetry": 0.2, "Vzz_axis": "at 88° to its shortest bond (to Al)", "isotope": "27Al", "quadrupole_coupling_size_MHz": 1.8, "highest_NQR_line_MHz": 0.536}, "Al5": {"Vzz_1e21_V_per_m2": 2.49, "asymmetry": 0.57, "Vzz_axis": "along a", "isotope": "27Al", "quadrupole_coupling_size_MHz": 8.82, "highest_NQR_line_MHz": 2.51}}}, "structure": {"cell": {"a": 9.022, "b": 10.223, "c": 9.099}, "sites": [["Sr", "4c", 0, 0.1179, 0.25], ["Fe", "8d", 0.25, 0.25, 0], ["Al", "8e", 0.2319, 0, 0], ["Al", "8f", 0, 0.1699, 0.6], ["Al", "8f", 0, 0.3794, 0.0561], ["Al", "8g", 0.1489, 0.6236, 0.25], ["Al", "8g", 0.2321, 0.3588, 0.25]], "relaxed_in": "r²SCAN", "starting_structure": "a calculated one from the Alexandria database"}, "ground_state": {"method": "r²SCAN", "program": "dft", "energy_above_hull_meV_per_atom": 33, "magnetic_order": "antiferromagnetic"}, "notes_on_the_results": {"notes": ["By Löwdin's projections, Al1's p orbital along the axis of Vzz holds 0.84 electrons, and the two across it 0.66 each on average; Al3's p orbital along the axis of Vzz holds 0.63 electrons, and the two across it 0.77 each on average; Al5's p orbital along the axis of Vzz holds 0.66 electrons, and the two across it 0.79 each on average. These counts move charge from anions to cations, so they compare only between sites with like neighbours, and to about 0.03 electron. In our tests an imbalance of under 0.2 electron followed the gradient poorly.", "At Sr and Fe, a coarser mesh of k-points may change the gradient by up to a quarter, or by 0.04 × 10²¹ V/m² where it is small.", "Where the asymmetry is near 1, Vzz's sign and axis say little."]}, "run_times": {"this_property": ["r²SCAN single point with electric field gradients, 2 runs (26 atoms, spin-polarised): 37 s (128 k-points) and 79 s (256 k-points) on 16 vCPUs (AMD EPYC).", "r²SCAN single point (26 atoms, 240 k-points, spin-polarised): 94 s on 16 vCPUs (AMD EPYC).", "Together these used 56 vCPU-minutes."]}}